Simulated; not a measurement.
{"formula": "Ni3Pt", "space_group": "I4/mmm", "property": "magnetic ground state among collinear orders", "method": {"name": "r²SCAN", "program": "dft", "known_error": "On metals of V to Ni other than oxides and halides in our tests, it told rightly whether a magnet has a net moment or is an antiferromagnet in 82 of 96, made strong magnets' net moments 14% too large on average, and gave moments to 13 of 22 that have no magnetic order. Its competing phases and elements may have used one too. Put on one zero, their energies agreed within 0.13 meV per atom in nine of ten, but about one magnetic run in fifty ended in another state."}, "notes": ["The moments are spins alone, and a site's is that within a sphere whose radius is about 0.4 of its atom's shortest bond.", "A label such as Ni1 counts that element's sites, in the structure's order.", "The values with spin–orbit coupling rest on a further run, with no atom moved and the spins started along c. All the others leave it out.", "Moments that are too large can reverse the polarisation's sign, as they do in iron.", "In our tests r²SCAN made most magnetic metals' net moments too large, a few by over half. A weak moment can be several times too large, and even a large one may not be real."], "caution": "Some of these results are doubtful; see the notes after them.", "structure": {"cell": {"a": 3.627, "c": 14.441}, "sites": [["Ni", "4c", 0, 0.5, 0], ["Ni", "4d", 0, 0.5, 0.25], ["Ni", "4e", 0, 0, 0.1249], ["Pt", "4e", 0, 0, 0.3748]], "relaxed_in": "r²SCAN", "starting_structure": "a calculated one from the Alexandria database"}, "values": {"magnetic_order": "ferromagnetic", "kind_of_order_is_decided_in_this_method": true, "net_moment_μB_per_formula_unit": 2.78, "magnetisation_T": 0.68, "site_moments_μB": {"Ni1": 0.88, "Ni2": 0.87, "Ni3": 0.89, "Pt": 0.35}, "spin_polarisation_at_fermi_level_percent": -80, "with_spin_orbit": {"sizes_of_spin_moments_μB": {"Ni": 0.86, "Pt": 0.34}, "net_spin_moment_μB_per_formula_unit": 2.69}, "without_it_on_the_same_k_points": {"sizes_of_spin_moments_μB": {"Ni": 0.87, "Pt": 0.34}, "net_spin_moment_μB_per_formula_unit": 2.72}, "list_of_orders": [{"order": "parallel spins", "energy_meV_per_magnetic_atom": 0}, {"order": "spins opposed in half of the Ni1–Ni3 pairs at 2.56 Å, half of the Ni1–Ni1 pairs at 2.56 Å and none of the Ni1–Ni2 pairs at 3.61 Å (0.7 μB on Ni and no moment on Pt)", "energy_meV_per_magnetic_atom": 89}, {"order": "spins opposed in half of the Ni1–Ni3 pairs at 2.56 Å, half of the Ni1–Ni1 pairs at 2.56 Å and half of the Ni1–Ni2 pairs at 3.61 Å (0.3 to 0.7 μB on Ni and no moment on Pt)", "energy_meV_per_magnetic_atom": 89}]}, "measured": ["Measured on Ni0.75Pt0.25 (alloy): saturation moment per atom 0.44 μB."], "ground_state": {"method": "r²SCAN", "program": "dft", "energy_above_hull_meV_per_atom": 0}, "notes_on_the_results": {"notes": ["By their coarse meshes of k-points, the list's energies can be several meV off.", "The polarisation is averaged over about 0.1 eV, and is negative since it favours the minority spin.", "This is the lowest state found from 24 collinear starts. The list's distances and energies, per Ni, are from rougher runs with fewer k-points, on the structure relaxed from parallel spins. With the two compared states relaxed and with the full k-points, the best other state lies 86 meV per Ni higher. The list leaves out further states, from +89 up."]}}